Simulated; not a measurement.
{"formula": "Ba2MnF6", "space_group": "I4/mmm", "property": "relaxed structure and formation energy", "method": {"name": "r²SCAN+U (U = 1.7 eV on Mn)", "program": "dft", "known_error": "On oxides and halides with a U in our tests, it missed measured formation enthalpies by 0.03 eV per atom and volumes by 1% on average. Its competing phases and elements may have used any of our builds. Put on one zero, their energies agreed within 0.13 meV per atom in nine of ten, but about one magnetic run in fifty ended in another state."}, "notes": ["A learned potential took the relaxation's first steps, and DFT finished it. No distortion of lower symmetry was looked for, except any that an order of spins or orbitals brings, so the crystal may be unstable against one.", "The hull is built from a list of measured and predicted phases of these elements, in the same method. Most of those were relaxed by a learned potential and then loosely by DFT, which in a few left the potential's cell as it was.", "The energies of the metals with a U, and of O₂, F₂ and Cl₂, each have a shift that is fitted to measured formation enthalpies.", "In our tests on fluorides of Cr and Co, the method favoured the metal's higher valence by about 0.2 eV per metal atom, which bears on the energy above the hull.", "A label such as F1 counts that element's sites, in the structure's order.", "The formation energy is relative to bcc Ba, Mn's fitted energy and F₂'s fitted energy.", "Its gap is called direct or indirect in the zone of the magnetic cell, which is twice as large as the crystal's primitive cell and folds its bands.", "In our tests on five chlorides and bromides, the gap in r²SCAN with a U was up to 1.5 eV too narrow. We have tested no fluoride, whose gap may be several eV too narrow.", "r²SCAN+U can choose the wrong magnetic order, or give one to a crystal that really has none."], "values": {"formation_energy_eV_per_atom": -3.763, "energy_above_hull_meV_per_atom": 23, "band_gap_eV": 4.14, "gap_is_direct": false, "least_direct_gap_eV": 4.24, "density_g_per_cm3": 5.18, "volume_Å3_per_atom": 15.79, "magnetic_order": "antiferromagnetic", "kind_of_order_is_decided_in_this_method": true, "net_moment_μB_per_formula_unit": 0.0, "dimensions_of_bonding": 3, "is_polar": false, "nearest_neighbours_Å": {"Mn–F": 2.05, "Ba–F": 2.6}, "neighbours": {"Ba": "12 F (4 at 2.60, 4 at 3.00 and 4 at 3.26 Å) [1 more F at 3.53 Å]", "Mn": "6 F (2 at 2.05 and 4 at 2.10 Å) [MnF₆ octahedron]", "F1": "2 Mn at 2.10 Å (180° apart) and 4 Ba at 3.26 Å", "F2": "4 Ba at 2.60 Å", "F3": "1 Mn at 2.05 Å and 4 Ba at 3.00 Å"}, "shortest_distances_of_other_pairs_Å": {"Ba–Mn": 3.88}, "lowest_mixture_of_other_formulas": [{"formula": "BaMnF4", "space_group": "Cmc2_1", "share_of_atoms": 0.667, "formation_energy_eV_per_atom": -3.58, "structure_is_from": "the Materials Project"}, {"formula": "BaF2", "space_group": "Fm-3m", "share_of_atoms": 0.333, "formation_energy_eV_per_atom": -4.197, "structure_is_from": "the Materials Project"}], "energy_above_that_mixture_meV_per_atom": 23}, "structure": {"cell": {"a": 4.195, "c": 16.146}, "sites": [["Ba", "4e", 0, 0, 0.3456], ["Mn", "2a", 0, 0, 0], ["F", "4c", 0, 0.5, 0], ["F", "4d", 0, 0.5, 0.25], ["F", "4e", 0, 0, 0.1268]], "relaxed_in": "r²SCAN+U (U = 1.7 eV on Mn)", "before_relaxation": {"source": "a calculated one from the Alexandria database", "space_group": "I4/mmm", "cell": {"a": 4.245, "c": 16.645}, "sites": [["Ba", "4e", 0, 0, 0.3443], ["Mn", "2a", 0, 0, 0], ["F", "4c", 0, 0.5, 0], ["F", "4d", 0, 0.5, 0.25], ["F", "4e", 0, 0, 0.1252]]}}, "notes_on_the_results": {"notes": ["Through its 12 F, Ba shares faces with 5 Ba and 4 Mn, edges with 4 Ba, and corners with 8 Ba. Through its 6 F, Mn shares faces with 8 Ba, and corners with 4 Mn (Mn–F–Mn 180°).", "Another structure of this formula, one from Alexandria in space group P-3m1, lies 11 meV per atom below the crystal. That structure has a formation energy of −3.774 eV per atom and 15.1 Å³ per atom, and is listed with 9 atoms in its primitive cell. On its own mesh of k-points, that structure's gap is 4.8 eV in r²SCAN+U (a full calculation may find another magnetic order, and a gap that differs by about 1 eV).", "Occupations of the d shells' natural orbitals, out of 1 for each spin, with U = 1.7 eV on Mn: Mn, majority 1.00 × 3, 0.99 × 2 and minority 0.09, 0.08, 0.03 × 3."]}, "run_times": {"relaxation_and_ground_state": ["The learned potential PET-OMat, first guess at the structure, which DFT may not use (9 atoms): 12 s on 4 vCPUs (AMD EPYC).", "r²SCAN+U single point, 7 runs (spin-polarised): from 7 s (9 atoms, 64 k-points) to 16 s (18 atoms, 36 k-points, light settings) on 4 vCPUs (AMD EPYC), summing to 65 s.", "r²SCAN+U single point (18 atoms, 160 k-points, spin-polarised): 11 s on 16 vCPUs (AMD EPYC).", "r²SCAN+U relaxation (9 atoms, 64 k-points, spin-polarised, 6 steps): 17 s on 4 vCPUs (AMD EPYC).", "r²SCAN+U single point with band energies, 2 runs (18 atoms, 160 k-points, spin-polarised): 13 s (bands at 33 k-points) and 19 s (bands at 63 k-points) on 16 vCPUs (AMD EPYC).", "Together these used 18 vCPU-minutes."]}}